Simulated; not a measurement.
{"material": "amorphous SiO₂/largely crystalline HfO₂ with an oxide layer of 75% Pr and 25% Sr", "family": "dipole layers between amorphous silica and largely crystalline hafnia", "design": {"dopant": "Sr", "codopant": "Pr", "share": 75}, "added_cations_1e14_per_cm2": {"Pr": 5.44, "Sr": 1.81}, "method": "Learned potentials made this structure. NEP89 quenched the two films, and PET-MAD relaxed them, and then, with every mass set to 25 u, melted the middle of the stack at 5000 K, held it at 3200 K for 4.5 ps, cooled it to 1400 K in 9 ps and then to 100 K, and relaxed it. r²SCAN in our DFT code at 500 eV (PAW, Γ point, dipole correction) then relaxed it for up to 12 steps, towards 0.12 eV/Å. Atoms tagged 0 stayed where the potentials put them, and those tagged 2 moved as one body. The undoped stacks' and crystalline oxides' values were calculated beforehand in our DFT code, with the same PAW files. A threshold shift is the vacuum step of a blank, which is the same stack with a layer of HfO₂, less this stack's. The learned potential is poor for open 4f shells, so it melted La in place of Pr, and only the DFT relaxation tells the two apart. There Pr is trivalent, with its 4f electrons held in the core, so their levels are left out of the gap.", "check_against_measurements": "This method missed its check: for six elements, differences between mean shifts were 0.32 V off, where 0.25 was allowed and predicting no change gives 0.44. That supports a large change's direction, and not its size. The other quantities are unchecked. No measured shift was compared for Pr. Measured with Sr alone, in other stacks: the most negative of five caps of unknown dose (Kirsch et al., Applied Physics Letters, 2008), whose shifts were 0.25 to 0.6 V in size (Sivasubramani et al., VLSI Symposium 2007).", "limits": "There is no silicon channel, gate metal or fixed charge, and the layer was put at the interface by hand. The potentials have no explicit long-range electrostatics. PET-MAD's energies favour large dipoles more than r²SCAN's do, so it probably exaggerates differences between layers. The slab's free faces can set its gap. The melt's height is fixed by an assumed volume for each oxide, which the added thickness mostly repeats.", "note": "This is one small glass. Its step scatters from glass to glass by 0.6 to 1.2 V, depending on the layer, so only the mean of many is a prediction. A state's shares are as our DFT code divides it among the atoms, and another division would give other shares.", "caution": "Some of these results are doubtful; see the notes after them.", "zero_of_the_shifts": "The blank only adds HfO₂ to HfO₂, which should shift nothing, yet its vacuum step lies 0.26 ± 0.05 V from that of the stack with no layer, for an unknown cause. So the zero of these shifts is unsure by about that much, and those from the blank were mostly more negative than the measured ones.", "threshold_shift_of_all_cells_V": {"mean": -0.801, "standard_error": 0.067, "cells": 128, "mean_from_the_stack_with_no_layer": -0.536}, "r2SCAN": {"vacuum_step_hafnia_less_silica_eV": -1.116, "slab_gap_eV": 4.32, "highest_filled_state_shares": {"O": 0.93, "Si": 0.0, "Hf": 0.03, "Pr": 0.03, "Sr": 0.0}, "lowest_empty_state_shares": {"O": 0.39, "Si": 0.0, "Hf": 0.6, "Pr": 0.01, "Sr": 0.0}, "threshold_shift_V": -0.223, "largest_force_left_eV_per_angstrom": 0.048, "dopants": {"Pr": {"effective_coordination_number": 5.71, "oxygen_bond_angstrom": 2.418, "share_of_its_oxygens_on_Si": 0.52, "share_of_its_oxygens_on_Hf": 0.56}, "Sr": {"effective_coordination_number": 5.38, "oxygen_bond_angstrom": 2.611, "share_of_its_oxygens_on_Si": 1.0, "share_of_its_oxygens_on_Hf": 0.0}}, "Si_O_Si_bridges": 41, "oxygens_on_one_Si": 15, "O_O_bonds": 0}, "structure_from_the_learned_potentials": {"cell_angstrom": [10.5, 10.5, 30.0], "elements": "O Si O O O O Si O O O Si O O O Si O O Si O Si O Si O O O Si O Si Si O Si Si O O O O Si O O O O O Si O O O O O Si Si Si Si O O O O O O O O Si O O Si Si Si O O Si O Si O Hf O O O Hf Hf Hf O O O Hf Hf O O O Hf Hf O O Hf O O O O Hf O O Hf Hf Hf O O O O O O Hf O Hf O O O O O Hf O Hf Hf O Hf O Hf O O O O O O Hf O Hf O O O O O Hf Hf O O O O O Pr Pr Sr Pr O O O O Pr Pr O O O O O O Pr Sr", "tags": "1010111101100101101110101000101111011100001000010010101001000001011011002222222111221221121211111221122211222111212121212121212122112212121112111111111111111111111", "positions_angstrom": [[3.579, 10.117, 14.427], [9.276, 6.598, 9.138], [2.95, 9.728, 11.728], [2.996, 5.014, 5.421], [6.807, 2.087, 11.323], [7.501, 8.164, 11.685], [1.143, 7.174, 12.821], [1.422, 0.689, 13.32], [1.563, 6.036, 7.152], [8.777, 6.207, 10.646], [2.473, 9.945, 13.282], [9.256, 2.443, 7.706], [2.486, 1.594, 9.146], [8.381, 0.015, 11.071], [8.118, 1.306, 7.595], [1.653, 8.544, 13.732], [7.198, 7.514, 15.677], [5.619, 5.34, 8.692], [1.123, 0.593, 10.534], [2.829, 0.353, 10.366], [5.194, 2.248, 13.285], [3.418, 9.474, 7.675], [10.019, 2.332, 13.666], [8.483, 7.932, 8.62], [6.679, 3.537, 15.342], [4.455, 5.193, 6.124], [5.246, 6.572, 5.762], [1.819, 4.564, 6.489], [5.26, 3.15, 14.691], [4.248, 5.209, 7.782], [4.325, 6.056, 14.885], [0.644, 2.199, 10.101], [2.357, 6.579, 11.98], [1.236, 2.865, 11.5], [0.328, 7.123, 9.085], [8.435, 6.559, 13.456], [7.529, 9.726, 12.156], [4.809, 7.2, 13.888], [0.644, 3.569, 8.993], [4.739, 2.2, 7.838], [10.146, 8.079, 6.711], [4.772, 8.794, 7.1], [8.776, 7.142, 11.981], [6.522, 4.073, 8.173], [7.016, 1.912, 6.561], [3.622, 9.763, 9.278], [6.17, 6.789, 8.22], [8.035, 9.812, 13.648], [5.922, 2.996, 7.082], [5.887, 7.631, 6.847], [8.049, 1.47, 10.446], [8.675, 8.676, 7.194], [1.916, 3.333, 13.848], [8.685, 10.321, 7.243], [9.489, 2.18, 10.365], [0.257, 4.085, 6.386], [2.465, 3.141, 7.01], [10.297, 7.725, 12.045], [2.119, 8.528, 7.528], [7.323, 1.287, 9.009], [10.026, 3.853, 7.839], [3.101, 0.407, 6.942], [5.366, 3.873, 5.822], [8.597, 7.013, 15.047], [0.922, 7.451, 7.591], [5.468, 1.376, 11.94], [4.926, 5.808, 16.38], [9.201, 5.213, 8.239], [1.024, 2.272, 13.059], [5.158, 5.435, 10.237], [3.167, 1.871, 7.69], [7.318, 8.254, 6.357], [9.781, 2.416, 23.049], [8.426, 9.42, 24.51], [3.175, 5.916, 24.519], [8.426, 5.915, 24.511], [9.794, 5.915, 23.042], [7.124, 4.163, 24.148], [9.793, 9.417, 23.041], [4.003, 7.684, 18.748], [7.456, 0.298, 16.106], [9.284, 2.494, 16.665], [1.879, 7.666, 24.149], [7.131, 7.666, 24.141], [9.862, 4.072, 18.885], [8.367, 0.68, 22.559], [5.976, 2.418, 24.577], [0.299, 5.897, 19.07], [8.264, 7.824, 20.325], [3.117, 4.158, 22.568], [1.686, 3.582, 16.961], [1.871, 0.668, 24.156], [6.712, 4.656, 19.826], [4.43, 9.323, 20.862], [9.749, 8.153, 15.355], [4.493, 4.081, 18.267], [5.439, 9.071, 18.905], [0.723, 2.416, 24.579], [5.646, 4.164, 22.764], [8.568, 0.668, 20.388], [4.787, 4.273, 20.174], [4.541, 5.916, 23.047], [0.398, 4.164, 22.766], [5.986, 5.921, 24.569], [9.303, 5.9, 20.741], [9.652, 2.35, 21.004], [3.13, 7.668, 22.565], [5.645, 0.67, 22.765], [4.529, 2.417, 23.056], [2.23, 5.258, 19.223], [3.334, 0.764, 20.312], [7.222, 9.688, 19.99], [5.987, 9.415, 24.571], [6.759, 7.396, 19.077], [5.656, 7.668, 22.753], [1.397, 8.922, 17.243], [7.124, 0.669, 24.148], [9.914, 0.48, 18.835], [4.541, 9.418, 23.049], [0.478, 9.194, 19.057], [3.167, 2.419, 24.537], [3.08, 7.682, 20.452], [8.368, 4.157, 22.56], [8.493, 3.906, 20.387], [0.734, 5.92, 24.573], [1.138, 7.423, 20.06], [3.175, 9.419, 24.521], [4.402, 2.456, 20.93], [0.397, 0.67, 22.766], [3.116, 0.68, 22.57], [2.936, 5.042, 17.387], [2.059, 9.656, 20.145], [1.873, 4.163, 24.155], [8.418, 2.418, 24.528], [7.586, 2.178, 19.523], [0.408, 7.667, 22.756], [9.523, 7.658, 18.74], [8.381, 7.668, 22.555], [0.386, 2.2, 17.951], [1.149, 7.568, 15.783], [5.099, 9.413, 16.973], [0.733, 9.413, 24.572], [2.084, 1.602, 19.0], [9.645, 9.341, 20.868], [8.858, 5.668, 15.919], [9.523, 0.432, 15.176], [0.017, 4.147, 15.202], [3.321, 4.259, 11.868], [5.911, 9.306, 14.916], [4.576, 2.217, 15.838], [4.318, 6.032, 20.963], [0.858, 6.129, 17.127], [4.077, 1.376, 11.083], [3.202, 0.594, 16.763], [6.844, 2.035, 17.198], [0.641, 6.26, 14.07], [0.948, 1.01, 16.467], [4.633, 0.529, 18.84], [4.466, 4.545, 14.179], [2.804, 6.285, 15.519], [5.934, 10.275, 12.176], [6.907, 5.813, 17.363], [4.567, 7.631, 11.348]]}, "structure_after_r2SCAN": {"cell_angstrom": [10.5, 10.5, 30.0], "elements": "O Si O O O O Si O O O Si O O O Si O O Si O Si O Si O O O Si O Si Si O Si Si O O O O Si O O O O O Si O O O O O Si Si Si Si O O O O O O O O Si O O Si Si Si O O Si O Si O Hf O O O Hf Hf Hf O O O Hf Hf O O O Hf Hf O O Hf O O O O Hf O O Hf Hf Hf O O O O O O Hf O Hf O O O O O Hf O Hf Hf O Hf O Hf O O O O O O Hf O Hf O O O O O Hf Hf O O O O O Pr Pr Sr Pr O O O O Pr Pr O O O O O O Pr Sr", "tags": "1010111101100101101110101000101111011100001000010010101001000001011011002222222111221221121211111221122211222111212121212121212122112212121112111111111111111111111", "positions_angstrom": [[3.577, 10.189, 14.288], [9.276, 6.598, 9.138], [2.88, 9.771, 11.646], [2.996, 5.014, 5.421], [6.759, 2.17, 11.277], [7.489, 8.251, 11.563], [1.094, 7.233, 12.688], [1.37, 0.731, 13.256], [1.563, 6.036, 7.152], [8.749, 6.212, 10.628], [2.427, 10.001, 13.199], [9.256, 2.443, 7.706], [2.486, 1.594, 9.146], [8.398, 0.12, 11.06], [8.118, 1.306, 7.595], [1.633, 8.587, 13.612], [7.18, 7.583, 15.576], [5.619, 5.34, 8.692], [1.046, 0.644, 10.48], [2.786, 0.392, 10.335], [5.224, 2.318, 13.259], [3.418, 9.474, 7.675], [10.0, 2.419, 13.639], [8.483, 7.932, 8.62], [6.596, 3.706, 15.368], [4.455, 5.193, 6.124], [5.246, 6.572, 5.762], [1.819, 4.564, 6.489], [5.225, 3.26, 14.631], [4.248, 5.209, 7.782], [4.307, 6.17, 14.686], [0.569, 2.246, 10.127], [2.3, 6.638, 11.834], [1.203, 2.912, 11.49], [0.328, 7.123, 9.085], [8.398, 6.664, 13.376], [7.531, 9.788, 12.096], [4.803, 7.299, 13.679], [0.644, 3.569, 8.993], [4.739, 2.2, 7.838], [10.146, 8.079, 6.711], [4.772, 8.794, 7.1], [8.744, 7.221, 11.908], [6.522, 4.073, 8.173], [7.016, 1.912, 6.561], [3.622, 9.763, 9.278], [6.17, 6.789, 8.22], [8.041, 9.838, 13.584], [5.922, 2.996, 7.082], [5.887, 7.631, 6.847], [8.017, 1.558, 10.443], [8.675, 8.676, 7.194], [1.931, 3.378, 13.808], [8.685, 10.321, 7.243], [9.424, 2.319, 10.375], [0.257, 4.085, 6.386], [2.465, 3.141, 7.01], [10.257, 7.828, 11.927], [2.119, 8.528, 7.528], [7.323, 1.287, 9.009], [10.026, 3.853, 7.839], [3.101, 0.407, 6.942], [5.366, 3.873, 5.822], [8.596, 7.122, 14.957], [0.922, 7.451, 7.591], [5.44, 1.442, 11.915], [4.892, 5.977, 16.186], [9.201, 5.213, 8.239], [1.008, 2.326, 13.05], [5.134, 5.438, 10.22], [3.167, 1.871, 7.69], [7.318, 8.254, 6.357], [9.926, 2.463, 22.774], [8.571, 9.467, 24.234], [3.32, 5.962, 24.244], [8.57, 5.962, 24.236], [9.938, 5.962, 22.767], [7.269, 4.21, 23.873], [9.938, 9.464, 22.765], [4.111, 7.673, 18.496], [7.33, 0.358, 16.013], [9.276, 2.562, 16.572], [2.024, 7.712, 23.874], [7.275, 7.713, 23.865], [9.996, 4.138, 18.67], [8.512, 0.727, 22.284], [6.121, 2.465, 24.302], [0.409, 5.974, 18.884], [8.365, 7.879, 20.036], [3.262, 4.205, 22.293], [1.73, 3.692, 16.829], [2.016, 0.715, 23.881], [6.835, 4.688, 19.51], [4.59, 9.361, 20.562], [9.746, 8.263, 15.254], [4.61, 4.181, 18.022], [5.547, 9.07, 18.614], [0.868, 2.463, 24.304], [5.791, 4.21, 22.489], [8.667, 0.705, 20.136], [4.906, 4.338, 19.927], [4.686, 5.963, 22.772], [0.542, 4.21, 22.491], [6.13, 5.968, 24.294], [9.419, 5.953, 20.499], [9.785, 2.392, 20.725], [3.275, 7.715, 22.29], [5.79, 0.717, 22.489], [4.674, 2.464, 22.781], [2.363, 5.378, 19.047], [3.517, 0.814, 20.032], [7.341, 9.727, 19.702], [6.132, 9.461, 24.295], [6.878, 7.439, 18.777], [5.801, 7.714, 22.478], [1.494, 9.033, 17.018], [7.269, 0.716, 23.873], [10.02, 0.518, 18.606], [4.686, 9.464, 22.773], [0.6, 9.262, 18.853], [3.312, 2.466, 24.262], [3.199, 7.714, 20.19], [8.513, 4.204, 22.285], [8.615, 3.951, 20.131], [0.879, 5.966, 24.298], [1.242, 7.511, 19.86], [3.32, 9.466, 24.246], [4.553, 2.506, 20.66], [0.542, 0.717, 22.49], [3.261, 0.726, 22.295], [3.01, 5.156, 17.185], [2.241, 9.697, 19.863], [2.017, 4.21, 23.88], [8.562, 2.465, 24.253], [7.66, 2.222, 19.334], [0.553, 7.714, 22.481], [9.657, 7.73, 18.508], [8.526, 7.715, 22.28], [0.457, 2.262, 17.78], [1.146, 7.658, 15.615], [4.963, 9.407, 16.746], [0.878, 9.46, 24.297], [2.207, 1.621, 18.761], [9.762, 9.396, 20.62], [8.89, 5.767, 15.806], [9.44, 0.574, 15.131], [0.059, 4.232, 15.149], [3.269, 4.318, 11.78], [5.902, 9.342, 14.754], [4.526, 2.32, 15.752], [4.494, 6.097, 20.709], [0.932, 6.199, 16.949], [4.037, 1.417, 11.089], [3.21, 0.601, 16.579], [6.696, 2.086, 17.149], [0.579, 6.315, 13.922], [0.961, 1.123, 16.261], [4.833, 0.634, 18.558], [4.465, 4.634, 14.034], [2.777, 6.361, 15.276], [5.938, 10.349, 12.138], [6.901, 5.73, 17.107], [4.492, 7.705, 11.187]]}, "notes_on_the_results": {"known_limit": "Where our DFT code holds a lanthanide's 4f shell in the core, it uses pslibrary's PAW files with an added f projector. That projector was set by agreement with VASP, so a repeat in VASP isn't wholly independent. "}, "run_times": ["melt and quench of 2 cells with the learned potential PET-MAD, 64 runs (163 atoms): 2,326 to 5,967 s each on 4 vCPUs (AMD EPYC, Intel Xeon).", "r²SCAN relaxation in our DFT code, 128 runs (163 atoms): 181 to 1,067 s each on 16 vCPUs (AMD EPYC, Intel Xeon).", "HSE06 single point in our DFT code, 4 runs (163 atoms): 485 to 1,467 s each on 16 vCPUs (AMD EPYC, Intel Xeon)."]}